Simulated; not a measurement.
{"formula": "CsFeMo2O8", "space_group": "P-3m1", "property": "orbital make-up of the electronic states", "method": {"name": "r²SCAN+U (U = 2.5 eV on Fe and 2.7 eV on Mo), with Löwdin's projections of the states", "program": "our DFT code", "known_error": "In our tests on eleven compounds of Cr to Ni, VASP's U, which acts on other orbitals than our DFT code's, gave the d states 1 to 9 points more of the valence edge, in one made the lowest empty state another band's, and moved the d states' centre up by up to 0.4 eV and the anion's p down by up to 0.6 in the five where those were compared, while another choice of orbitals often changes a share by 10 to 60% of itself."}, "notes": ["Our DFT code projects the states on free atoms' orbitals, made orthogonal by Löwdin's method, and our own script averages over energy, so counts and shares are approximate.", "A shell's centre is the mean energy of the middle 80% of its filled states, over all its element's atoms, and its marks are the means around their 10% and 90% points. Its count includes its share of the bonds, so a formally empty shell has one too.", "What a shell has below the lowest energy that is counted, as in the 2s bands of N, O and F, is left out, so its count can be short.", "Energies are from the valence-band top, and states are counted down to −12 eV, or −17 for Cs 5p. A shell may have gaps between its marks, so its centre is a mean and needn't be a level. Weight in a distant band can pull a mark far out, and the centre too.", "The U lowers the filled states of the shell that it acts on and raises the empty ones, so these figures depend on its size.", "The shares of the highest filled and the lowest empty state are means over any states that are degenerate with them. Those within 0.3 eV can differ, since a flatter band nearby can outweigh that state.", "The rest of the states lies in shells that aren't named, such as most elements' outer s, or in no orbital, as between the atoms. Most metals' empty p shells aren't projected on, so their neighbours' counts and shares take in part of that weight.", "The empty d shell of Cs isn't projected on, so the other atoms' shares take in part of that weight.", "These states are calculated without spin–orbit coupling, which would split Cs 5p.", "The remaining notes are on the crystal's structure and ground state.", "In our tests on oxides, the gap in r²SCAN with a U missed measured ones by 0.5 eV on average, and was about as often too wide as too narrow.", "r²SCAN+U can choose the wrong magnetic order, or give one to a crystal that really has none."], "caution": "The crystal's structure or ground state is in some doubt; see the notes after the results.", "structure": {"cell": {"a": 5.726, "c": 8.026}, "sites": [["Cs", "1a", 0, 0, 0], ["Fe", "1b", 0, 0, 0.5], ["Mo", "2d", "1/3", "2/3", 0.2856], ["O", "2d", "1/3", "2/3", 0.0708], ["O", "6i", 0.1626, 0.8374, 0.3535]], "relaxed_in": "r²SCAN+U (U = 2.5 eV on Fe and 2.7 eV on Mo)", "starting_structure": "a calculated one from the Materials Project"}, "values": {"filled_shells": {"Cs 5p": {"electrons_per_atom": 6.0, "centre_eV": -5.47, "lower_mark_eV": -5.6, "upper_mark_eV": -4.3}, "Fe 3d": {"electrons_per_atom": 5.5, "centre_eV": -5.41, "lower_mark_eV": -6.6, "upper_mark_eV": -1.5}, "Mo 4d": {"electrons_per_atom": 3.4, "centre_eV": -3.41, "lower_mark_eV": -4.8, "upper_mark_eV": -2.3}, "O 2p": {"electrons_per_atom": 4.8, "centre_eV": -1.85, "lower_mark_eV": -4.4, "upper_mark_eV": -0.3}}, "shares_within_0.3_eV_of_the_valence_band_top_percent": {"O 2p": 93, "Fe 3d": 4, "Mo 4d": 1, "the rest": 2}, "shares_within_0.3_eV_of_the_conduction_band_bottom_percent": {"Fe 3d": 81, "Mo 4d": 9, "O 2p": 9, "the rest": 1}, "shares_of_the_highest_filled_state_percent": {"O 2p": 90, "Fe 3d": 7, "Mo 4d": 1, "the rest": 2}, "shares_of_the_lowest_empty_state_percent": {"Fe 3d": 78, "Mo 4d": 14, "O 2p": 6, "the rest": 2}}, "ground_state": {"method": "r²SCAN+U", "program": "our DFT code", "energy_above_hull_meV_per_atom": 0, "magnetic_order": "antiferromagnetic", "kind_of_order_is_decided_in_this_method": false}, "notes_on_the_results": {"notes": ["The highest energy at which Cs 5p holds most of the states is −5.37 eV, and the next band begins 0.15 eV above that.", "The remaining notes are on the crystal's structure and ground state.", "The magnetic order is undecided, since the lowest states are too close to rank with confidence.", "The gap depends on the order: in r²SCAN+U and on the same k-points, another state, with a net moment of 5.0 μB per formula unit, has a gap that is 0.20 eV narrower."]}, "run_times": {"this_property": ["Our DFT code, r²SCAN+U single point with density of states (24 atoms, 5×5×5 k-mesh, 11×11×11 k-mesh for the density of states, spin-polarised): 2.1 min on 16 vCPUs (AMD EPYC)."]}}